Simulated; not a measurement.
{"formula": "HgMoCl5", "space_group": "P-1", "property": "effective masses", "method": {"name": "r²SCAN+U+rVV10 without spin–orbit coupling or phonons, as the bare bands' conductivity masses, averaged over each edge's carriers at 300 K", "program": "The DFT code and BoltzTraP2 26.3.1"}, "notes": ["A carrier's mass is the harmonic mean over directions.", "The distance to the next band is the least at one k-point, among the states within 0.1 eV of the edge.", "A density-of-states mass is that of one band with both spins which would hold as many carriers.", "Spin–orbit coupling on its heavy atoms can change the masses markedly.", "The moments are held in their order, which a real crystal may have lost at 300 K. Another order, even of nearly the same energy, can halve or double a heavy mass.", "Values are capped at 50 mₑ. A heavier mass is only rough, and the interpolation's noise can make it far too light.", "These masses can depend strongly on the U, and with the same U two codes differed by a quarter in one of our tests. Real carriers in such a crystal may hop as small polarons, which are left out.", "Coordinates of k are in the reciprocal axes of the conventional cell.", "The remaining notes are on the crystal's structure and ground state.", "r²SCAN+U+rVV10 can choose the wrong magnetic order, or give one to a crystal that really has none."], "caution": "Some of these results are doubtful; see the notes after them.", "values": {"electron_mass_mₑ": 11, "electron_masses_by_direction_mₑ": {"at 3° from a": 4.2, "at 20° from [01−1]": 31, "at 6° from [1−1−1]": "over 50"}, "electron_density_of_states_mass_mₑ": 7.3, "effective_density_of_conduction_states_at_300_K_per_cm3": 4.9e+20, "conduction_bottom_at": "zone-boundary point k = (0, 0.5, 0)", "distance_to_the_next_conduction_band_of_its_spin_eV": 0.0, "distance_to_the_conduction_bottom_of_the_other_spin_eV": 0.04, "hole_mass_mₑ": 2.1, "hole_masses_by_direction_mₑ": {"along b": 0.84, "at 18° from c": 6.0, "at 17° from the normal to the bc plane": 17}, "hole_density_of_states_mass_mₑ": 2.6, "effective_density_of_valence_states_at_300_K_per_cm3": 1.1e+20, "valence_top_at": "zone-boundary point k = (0.5, 0, 0.5)", "distance_to_the_next_valence_band_of_its_spin_eV": 0.09, "distance_to_the_valence_top_of_the_other_spin_eV": 0.03}, "structure": {"cell": {"a": 6.238, "b": 7.177, "c": 9.679, "alpha": 82.14, "beta": 67.66, "gamma": 81.05}, "sites": [["Hg", "2i", 0.2115, 0.4063, 0.5972], ["Mo", "1a", 0, 0, 0], ["Mo", "1d", 0.5, 0, 0], ["Cl", "2i", -0.0175, 0.7666, 0.4936], ["Cl", "2i", 0.1457, 0.2164, 0.1128], ["Cl", "2i", 0.2415, 0.7442, 0.0909], ["Cl", "2i", 0.3725, 0.0299, 0.7835], ["Cl", "2i", 0.4094, 0.5477, 0.707]], "relaxed_in": "r²SCAN+U+rVV10 (U = 2.7 eV on Mo)", "starting_structure": "a calculated one from the Alexandria database"}, "ground_state": {"method": "r²SCAN+U+rVV10", "program": "dft", "energy_above_hull_meV_per_atom": 64, "magnetic_order": "ferrimagnetic"}, "notes_on_the_results": {"notes": ["Electrons, whose edge lies at the zone-boundary point k = (0, 0.5, 0): 4.25 mₑ at 3° from a, 31.2 at 20° from [01−1] and 75 at 6° from [1−1−1], with a harmonic mean of 10.7. Their density-of-states mass, that of one band with both spins which would hold as many carriers as all their valleys do, is 7.25 mₑ. At the edge's own wavevector, the next band of its spin lies 0.13 eV higher. Among the states within 0.1 eV of the edge, that vertical distance falls to zero. The other spin's edge lies about 0.04 eV higher.", "HSE06 puts the conduction bottom at zone-boundary point k = (0.5, 0, 0), so the electrons' masses may differ from these.", "HSE06 puts the valence top at zone-boundary point k = (0.5, 0.5, 0.5), so the holes' masses may differ from these.", "The remaining notes are on the crystal's structure and ground state.", "Started from a learned potential's guess instead, DFT relaxes the crystal into another form, with space group C2/m and 27.50 Å³ per atom, which is 5 meV per atom lower, and which the energy above the hull doesn't count.", "Its opposed Mo moments are equal, as in an antiferromagnet, and it counts as ferrimagnetic only because no symmetry relates their sites.", "In rougher runs, whose k-points may differ, another magnetic order lies only 2.6 meV per Mo above the one that is given, and has a gap in r²SCAN+U+rVV10 that is about 0.4 eV narrower.", "A U works against bonds between atoms of Mo or W, and favours moments in their place. In this crystal, atoms of Mo or W have moments, and their polyhedra share edges or faces. Not all such neighbours really bond. But if these do, their moments, their couplings and the gap may be false, and a form with shorter bonds may be more stable.", "The gap in r²SCAN+U+rVV10 may be too narrow, but a U on Mo or W can also open a gap in a crystal that is really a metal."], "on_the_method": {"known_error": "We have no test on magnets or on bands as narrow as its electrons', whose masses depend strongly on the functional and the U, and whose real carriers often hop as small polarons."}}, "run_times": {"this_property": ["r²SCAN+U+rVV10 single point with band energies, 5 runs (14 atoms, 96 k-points, spin-polarised): from 36 s (bands at 74 k-points) to 83 s (bands at 320 k-points) on 16 vCPUs (Intel Xeon), summing to 4.9 min.", "BoltzTraP2, band interpolation and Boltzmann transport (14 atoms, 19 bands, 599 irreducible k-points): 14 s on 4 vCPUs (AMD EPYC).", "Together these used 80 vCPU-minutes."]}}